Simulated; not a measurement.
{"formula": "Sn", "space_group": "Fd-3m", "property": "phonon-limited electrical resistivity", "method": {"name": "An attempt at harmonic phonons and their coupling to the electrons by linear response in PBEsol, with spin–orbit coupling, and then at the Boltzmann equation, whose result our own script scales to the converged plasma energy", "program": "dft", "known_error": "In our tests on 16 heavy metals it gave 0.6 to 1.3 times the measured resistivities, and typically 0.85 times. Those runs had passed the checks that this one failed."}, "notes": ["The second relaxation has no spin–orbit coupling.", "It's in PBEsol since the DFT code's linear response in r²SCAN doesn't take spin–orbit coupling."], "caution": "Some of these results are doubtful; see the notes after them.", "values": {"resistivity_300K_microohm_cm": null}, "structure": {"origin_choice": 2, "cell": {"a": 6.566}, "sites": [["Sn", "8a", 0.125, 0.125, 0.125]], "relaxed_in": "r²SCAN", "starting_structure": "a measured one from the Crystallography Open Database"}, "ground_state": {"method": "r²SCAN", "program": "dft", "energy_above_hull_meV_per_atom": 0, "magnetic_order": "none"}, "notes_on_the_results": {"notes": ["No value is given. It is a semimetal or a poor metal, with a plasma energy of 1.4 eV in PBEsol, whose few carriers depend too much on the functional and the mesh.", "The run for the linear response has 3.3 times as many states at the Fermi level as the ground state's, so its coupling could be that of another state. Relaxed again, its volume is 1.2% smaller. The run's numbers follow all the same. They may be far off.", "The DFT code relaxed the crystal again in PBEsol, where its volume is 1.2% smaller. Linear response gave its harmonic phonons and their coupling to the electrons, with spin–orbit coupling, on a mesh that stands for a supercell 14 Å wide. The electrons' smearing of 0.4 eV, with which the phonons were calculated, can hide a weak charge-density wave.", "By the Boltzmann equation, phonons give a perfect crystal 22.8 μΩ cm at 300 K.", "Carriers, in PBEsol: a plasma energy of 1.39 eV, 0.07 states per eV per atom at the Fermi level, and a root mean square speed of 0.63 × 10⁶ m/s.", "Scattering: λ = 0.04, and λ_tr = 0.04 with each collision counted by how much it turns the current. Half of λ_tr comes from phonons under 6.8 meV. The lifetime, by Drude's formula, is 112 fs.", "In μΩ cm, the resistivity is 1207 λ_tr over the square of the plasma energy in eV, times 0.98 for how fully 300 K excites the phonons, and times 1.01 for the rest: the current favours the states that scatter least, and the bands change within kT of the Fermi level. With only the temperature and the phonons' excitation changed, as in Ziman's formula, it rises by 0.349% per K at 300 K, and falls to 4.5 μΩ cm at 77 K, where that formula errs high.", "The mean free path, weighted by the current, is 88.5 nm. A square wire 8 nm wide would have 214 μΩ cm, if its walls scatter every electron diffusely. That isn't converged, so it isn't among the values.", "By Drude's formula, the resistivity is scaled from the plasma energy on the Fermi surface's mesh to the converged one. The mean free path isn't scaled, and its change with the mesh isn't given. With an eighth of the points on the mesh for the Fermi surface, the resistivity comes out 7% higher, and the wire's differs by 25%. The density of states on the mesh for the Fermi surface is 4% below the converged one, so λ is probably about as much too low. The phonons' own mesh wasn't refined. The phonons were calculated directly at none of the wavevectors that would double the primitive cell, so an instability there could be missed. Correcting the interpolated phonons on a finer mesh of k-points moves λ by 31%, so it is rougher than usual.", "The remaining notes are on the crystal's structure and ground state.", "The ground state's bands, in r²SCAN, touch or overlap only slightly, and that functional can close a real gap."]}, "run_times": {"this_property": ["PBEsol single point (2 atoms, 5×5×5 k-mesh): 1 s on 4 vCPUs (AMD EPYC).", "PBEsol relaxation, 2 runs (2 atoms): 6 s (15×15×15 k-mesh, 4 steps) and 12 s (11×11×11 k-mesh, 5 steps) on 4 vCPUs (AMD EPYC).", "PBEsol+SOC DFPT electron–phonon coupling with its ground state, Boltzmann resistivity and Eliashberg equations (2 atoms, 9×9×9 k-mesh, 3×3×3 q-mesh, 26×26×26 fine k- and q-mesh): 4.0 min on 16 vCPUs (AMD EPYC).", "Together these used 66 vCPU-minutes."]}}